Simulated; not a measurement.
{"formula": "KFeAsF6", "space_group": "C2", "property": "refractive index and optical absorption", "method": {"name": "r²SCAN+U by independent particles, moved to HSE06's gap, without excitons, local fields, phonons or spin–orbit coupling", "program": "dft", "known_error": "We have no test on magnets, and in our tests on 54 other crystals with direct gaps over 1.2 eV, it missed the refractive index measured below the gap by 3% on average."}, "notes": ["In a magnet one shift for all transitions is crude, and those within an ion's own shell, which colour many such crystals, are missing.", "The onsets share the error of HSE06's gap. In our tests on 44 magnetic insulators of 3d metals, HSE06 missed the measured gap, mostly an edge of absorption, by 0.7 eV on average, and was usually too wide.", "Coordinates of k are in the reciprocal axes of the conventional cell.", "The remaining notes are on the crystal's structure and ground state.", "In our tests on five chlorides and bromides, the gap in r²SCAN with a U was up to 1.5 eV too narrow. We have tested no fluoride, whose gap may be several eV too narrow.", "r²SCAN+U can choose the wrong magnetic order, or give one to a crystal that really has none."], "caution": "The crystal's structure or ground state is in some doubt; see the notes after the results.", "values": {"refractive_index_at_long_wavelengths": 1.52, "electronic_permittivity": 2.32, "refractive_index_at_589_nm": 1.54, "refractive_index_at_589_nm_by_polarisation": {"along b": 1.51, "at 9° from c": 1.53, "nearly perpendicular to the bc plane": 1.59}, "birefringence_at_long_wavelengths": 0.076, "birefringence_at_589_nm": 0.082, "abbe_number": 41, "onset_of_direct_absorption_at_1_per_μm_eV": 5.52, "onset_above_band_gap_eV": 1.4, "onset_of_direct_absorption_at_10_per_μm_eV": 5.98, "direct_absorption_at_589_nm_per_μm": 0, "efficiency_of_an_ideal_solar_cell_0.5_μm_thick_by_direct_absorption_percent": 0.0}, "structure": {"cell": {"a": 5.924, "b": 9.185, "c": 5.454, "beta": 90.58}, "sites": [["K", "2a", 0, 0, 0], ["Fe", "2b", 0, 0.3233, 0.5], ["As", "2b", 0, 0.6764, 0.5], ["F", "4c", 0.1066, 0.5307, 0.3073], ["F", "4c", 0.2076, 0.16, 0.323], ["F", "4c", 0.2682, 0.8163, 0.2517]], "relaxed_in": "r²SCAN+U (U = 2.5 eV on Fe)", "starting_structure": "a calculated one from the Alexandria database"}, "ground_state": {"method": "r²SCAN+U", "program": "dft", "energy_above_hull_meV_per_atom": 119, "magnetic_order": "ferromagnetic", "kind_of_order_is_decided_in_this_method": false}, "notes_on_the_results": {"notes": ["Every transition is moved up by 0.59 eV, which makes the least direct gap 4.14 eV, as in HSE06. The band gap in HSE06 is 4.12 eV, and without a phonon or the flip of a spin nothing is absorbed between the two.", "The transition across r²SCAN+U's least direct gap, at a point near k = (0.18, 0, 0.49), is forbidden or nearly so: its Kane energy 2|p|²/m is under 0.01 eV. The first transition at that point whose mean Kane energy is 1 eV or more lies 1.90 eV higher.", "Direct absorption that is under 1 per μm, but can still matter in a thick piece, begins at the least direct gap of 4.14 eV.", "Some polarisation reaches 1 per μm at 5.48 eV, and at 5.95 eV all of them do, a spread of 0.47 eV. The first polarisation lies at 31° from a and the last along b, 90° apart.", "Up to 11 eV, the mean ε₂, smoothed by 0.1 eV, has peaks of 1.9 at 6.5 eV, 2.6 at 7.9 eV and 2.0 at 9.9 eV.", "The remaining notes are on the crystal's structure and ground state.", "The magnetic order is undecided, since the lowest states are too close to rank with confidence."]}, "run_times": {"this_property": ["HSE06 single point with band energies (9 atoms, 36 k-points, bands at 4 k-points, spin-polarised): 16 s on 16 vCPUs (AMD EPYC).", "r²SCAN+U single point with independent-particle optics (9 atoms, 288 k-points, 79 bands, k·p interpolation between the k-points, spin-polarised): 25 s on 16 vCPUs (AMD EPYC).", "r²SCAN+U single point with independent-particle optics (9 atoms, 288 k-points, 1 k-point for the optics, 23 empty bands, spin-polarised): 56 s on 16 vCPUs (Intel Xeon).", "Together these used 26 vCPU-minutes."]}}